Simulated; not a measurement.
{"formula": "C9H13NO3", "space_group": "P2_1", "property": "effective masses", "method": {"name": "r²SCAN+rVV10 without spin–orbit coupling or phonons, as the bare bands' conductivity masses, averaged over each edge's carriers at 300 K", "program": "The DFT code and BoltzTraP2 26.3.1"}, "notes": ["A carrier's mass is the harmonic mean over directions.", "The distance to the next band is the least at one k-point, among the states within 0.1 eV of the edge.", "A density-of-states mass gives the effective density of states at 300 K, and can lie under the conductivity mass where a band isn't parabolic.", "Values are capped at 50 mₑ. A heavier mass is only rough, and the interpolation's noise can make it far too light.", "Coordinates of k are in the reciprocal axes of the conventional cell.", "The remaining notes are on the crystal's structure and ground state.", "In a crystal of molecules, the gap in r²SCAN+rVV10 was typically 35 to 45% narrower than by G₀W₀ in our tests."], "structure": {"cell": {"a": 7.756, "b": 6.636, "c": 8.572, "beta": 98.31}, "sites": [["C", "2a", 0.0914, 0, 0.4492], ["C", "2a", 0.135, 0.9845, 0.7441], ["C", "2a", 0.1427, 0.9654, 0.3017], ["C", "2a", 0.1876, 0.926, 0.5873], ["C", "2a", 0.2433, 0.1648, 0.8078], ["C", "2a", 0.2973, 0.8543, 0.2964], ["C", "2a", 0.3165, 0.3739, 0.0464], ["C", "2a", 0.3357, 0.8105, 0.5788], ["C", "2a", 0.39, 0.7747, 0.4333], ["H", "2a", -0.0039, 0.0269, 0.7254], ["H", "2a", 0.0266, 0.5864, 0.5455], ["H", "2a", 0.0761, 0.348, 0.9116], ["H", "2a", 0.0836, 0.7164, 0.8338], ["H", "2a", 0.1397, 0.1402, 0.0238], ["H", "2a", 0.2381, 0.2841, 0.7196], ["H", "2a", 0.2649, 0.4287, 0.1502], ["H", "2a", 0.2653, 0.8501, 0.0669], ["H", "2a", 0.3508, 0.5007, 0.9766], ["H", "2a", 0.3787, 0.1184, 0.8391], ["H", "2a", 0.4083, 0.7463, 0.6846], ["H", "2a", 0.4313, 0.2813, 0.082], ["H", "2a", 0.5048, 0.684, 0.4258], ["O", "2a", 0.0504, 0.0294, 0.1672], ["O", "2a", 0.1663, 0.8314, 0.8608], ["O", "2a", 0.357, 0.8249, 0.1562], ["N", "2a", 0.1821, 0.2511, 0.9501]], "relaxed_in": "r²SCAN+rVV10", "starting_structure": "a measured one from the Crystallography Open Database"}, "values": {"electron_mass_mₑ": 6.8, "electron_masses_by_direction_mₑ": {"at 2° from the normal to the bc plane": 3.6, "along b": 9.2, "at 2° from c": 16}, "electron_density_of_states_mass_mₑ": 7.9, "effective_density_of_conduction_states_at_300_K_per_cm3": 5.6e+20, "conduction_bottom_at": "zone-boundary point k = (0.5, 0, 0)", "distance_to_the_next_conduction_band_eV": 0.0, "hole_mass_mₑ": 19, "hole_masses_by_direction_mₑ": {"at 2° from c": 9.7, "along b": 22, "at 2° from the normal to the bc plane": "over 50"}, "hole_density_of_states_mass_mₑ": 15, "effective_density_of_valence_states_at_300_K_per_cm3": 1.4e+21, "valence_top_at": "zone-boundary point k = (0, 0, 0.5)", "distance_to_the_next_valence_band_eV": 0.0}, "ground_state": {"method": "r²SCAN+rVV10", "program": "dft", "energy_above_hull_meV_per_atom": 159, "magnetic_order": "none"}, "notes_on_the_results": {"notes": ["Holes, whose edge lies at the zone-boundary point k = (0, 0, 0.5): 9.65 mₑ at 2° from c, 22.3 along b and 89 at 2° from the normal to the bc plane, with a harmonic mean of 18.8. Their density-of-states mass, with all bands and valleys, is 14.6 mₑ. At the edge's own wavevector, the next band lies 0.13 eV lower. Among the states within 0.1 eV of the edge, that vertical distance falls to zero."], "on_the_method": {"known_error": "We have no test on crystals of molecules or on bands as narrow as its electrons' and holes', whose masses depend strongly on the functional, and whose real carriers often hop as small polarons."}}, "run_times": {"this_property": ["r²SCAN+rVV10 single point with band energies, 6 runs (52 atoms, 24 k-points): from 10 s (bands at 2 k-points) to 72 s (bands at 320 k-points) on 16 vCPUs (AMD EPYC), summing to 3.8 min.", "BoltzTraP2, band interpolation and Boltzmann transport (52 atoms, 4 bands, 377 irreducible k-points): 4 s on 4 vCPUs (AMD EPYC).", "Together these used 61 vCPU-minutes."]}}